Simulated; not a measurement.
{"formula": "Pu3TeCl7", "space_group": "P3m1", "property": "electric field gradients and quadrupole couplings", "method": {"name": "r²SCAN+rVV10", "program": "dft", "known_error": "In our tests on 74 crystals, none a known magnet or with a U, 83 quadrupole couplings lay typically 10% from the measured ones, but small ones can be far off, and in four salts with nearly degenerate d orbitals Fe's Mössbauer splittings were mostly 1.6 to 3 times too large."}, "notes": ["The gradients are for atoms at rest. Vzz is the tensor's principal value of largest size. A coupling is the size of eQVzz/h, for the isotope's tabulated quadrupole moment Q (Stone, IAEA, INDC(NDS)-0833, 2021). A site's number counts its element's sites in the structure's order.", "Spin–orbit coupling is left out, which can move the gradients at and beside Pu and Te. In our tests it moved some heavy elements' by next to nothing, and Bi's in Bi₂Se₃ by over half.", "The gradients are those of the magnetic state, whose order, uneven filling of the orbitals or slight distortion can give a site a gradient or an asymmetry that the structure's symmetry forbids. Where it makes a site's atoms differ, the largest is given. An NQR line leaves out the hyperfine field of that order, which would split it.", "The remaining notes are on the crystal's structure and ground state.", "A partly filled 5f shell has several states in r²SCAN, and a calculation can end in one that is up to 0.1 eV per atom above the lowest, with another gap and another ranking of the magnetic orders.", "r²SCAN puts the filled 5f levels of plutonium too high and the empty ones too low, so the real gap may be much wider than r²SCAN's, as it was by 1.5 to 2 eV in our tests of three dioxides.", "With spin–orbit coupling a gap in r²SCAN+rVV10 is usually too narrow, so it needn't be nearer the real one than the gap without.", "r²SCAN+rVV10 can choose the wrong magnetic order, or give one to a crystal that really has none."], "caution": "The crystal's structure or ground state is in some doubt; see the notes after the results.", "structure": {"cell": {"a": 8.429, "c": 6.17}, "sites": [["Pu", "3d", 0.1654, 0.8346, 0], ["Te", "1a", 0, 0, 0.3005], ["Cl", "1b", "1/3", "2/3", 0.757], ["Cl", "3d", 0.4829, 0.5171, 0.2297], ["Cl", "3d", 0.8397, 0.1603, 0.7846]], "relaxed_in": "r²SCAN+rVV10", "starting_structure": "a calculated one from the Alexandria database"}, "values": {"sites": {"Pu": {"Vzz_1e21_V_per_m2": null}, "Te": {"Vzz_1e21_V_per_m2": 4.51, "asymmetry": 0.0}, "Cl1": {"Vzz_1e21_V_per_m2": -1.52, "asymmetry": 0.0, "Vzz_axis": "along c", "isotope": "35Cl", "quadrupole_coupling_size_MHz": 3.01, "highest_NQR_line_MHz": 1.5}, "Cl2": {"Vzz_1e21_V_per_m2": -4.72, "asymmetry": 0.46, "Vzz_axis": "at 88° to its shortest bond (to Pu)", "isotope": "35Cl", "quadrupole_coupling_size_MHz": 9.32, "highest_NQR_line_MHz": 4.82}, "Cl3": {"Vzz_1e21_V_per_m2": -4.64, "asymmetry": 0.52, "Vzz_axis": "at 88° to its shortest bond (to Pu)", "isotope": "35Cl", "quadrupole_coupling_size_MHz": 9.16, "highest_NQR_line_MHz": 4.78}}}, "ground_state": {"method": "r²SCAN+rVV10", "program": "dft", "energy_above_hull_meV_per_atom": 133, "magnetic_order": "ferromagnetic", "kind_of_order_is_decided_in_this_method": false}, "notes_on_the_results": {"notes": ["In 10²¹ V/m², Vzz comes out as +25.2 (asymmetry 0.20) at Pu. That isn't given as a value, since the f shell may be partly filled, and this calculation can't be relied on for which of its orbitals are filled.", "By Löwdin's projections, Cl1's p orbital along the axis of Vzz holds 1.79 electrons, and the two across it 1.77 each on average; Cl2's p orbital along the axis of Vzz holds 1.83 electrons, and the two across it 1.76 each on average; Cl3's p orbital along the axis of Vzz holds 1.83 electrons, and the two across it 1.76 each on average. These counts move charge from anions to cations, so they compare only between sites with like neighbours, and to about 0.03 electron. In our tests an imbalance of under 0.2 electron followed the gradient poorly.", "The remaining notes are on the crystal's structure and ground state.", "The ground state's moments on plutonium are the spins alone, without the orbital moments that spin–orbit coupling brings. The real moments on plutonium, and their order, may be quite different, or they may vanish.", "The magnetic order is undecided, since the lowest states are too close to rank with confidence."]}, "run_times": {"this_property": ["r²SCAN+rVV10 single point with electric field gradients (11 atoms, 150 k-points, spin-polarised): 90 s on 16 vCPUs (Intel Xeon).", "r²SCAN+rVV10 single point (11 atoms, 150 k-points, spin-polarised): 60 s on 16 vCPUs (AMD EPYC).", "Together these used 40 vCPU-minutes."]}}